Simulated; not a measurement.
{"reaction": "[As(C₆H₄O₂)(OH)₄]⁻ + 2 H⁺ + 2 e⁻ ⇌ [AsO(C₆H₄O₂)]⁻ + 3 H₂O", "what": "Reduction of As(V) with 1 × catecholate, at a net charge of −1, to As(III), with a proton for each electron", "ligand": {"name": "catecholate", "as_a_neutral_molecule": "C₆H₆O₂", "SMILES_without_its_movable_protons,_and_with_its_donors_numbered": "[O-:1]c1ccccc1[O-:2]"}, "about": "An equilibrium in water at 25 °C and infinite dilution, of the sort that decides what wet etches, cleans and polishes dissolve and keep in solution. A complex here has one central atom, and is given in its lowest form found, with whatever number of bound waters that has. Ions and ligands are crossed to fill series, so many of these species would really precipitate, polymerise or react further, or form too slowly to be seen, and none of that is considered.", "series": ["Reduction of M(V) with 1 × catecholate, at a net charge of −1, to M(III), with a proton for each electron", "Reduction of As(V) with 1 × L, at a net charge of −1, to As(III), with a proton for each electron", "Reduction of As(V) with n × catecholate, at a net charge of −1, to As(III), with a proton for each electron", "Reduction of As(V) with 1 × catecholate, at a net charge of q, to As(III), with a proton for each electron"], "method": {"solvent": "There are two models of the water, both inside a continuum. The fuller one gives each solute 12 explicit outer waters, beyond any that are bound to its centre. The other has no outer waters. The continuum has no hydrogen bonds, and hydrates small or highly charged ions too weakly, so without outer waters a reaction that neutralises charge is often too favourable by many powers of ten.", "structures": "The learned potential OrbMol-v2, with a cheap continuum and corrections from DFT, searched the number of bound waters, the donors, the protons' places, the shape and the conformation. The lowest forms were then relaxed in B3LYP-D4 by PySCF, in C-PCM water with SMD's radii, with def2-SVP on H to F, def2-TZVP on heavier atoms (less the main groups' f functions), and diffuse functions on N, chalcogens and halogens. They were ranked by their free energy in ωB97M-V, the main method, less 8 kJ/mol for each bound water, which is our estimate of its gain from outer waters. The lowest was given outer waters, as were any close second and any likely form with one or two more bound waters, which may last only among outer ones. The lowest of those was then taken, by that method and the potential's vibrations, or by DFT's own where those were in doubt. It's used in every method. The model with no outer waters uses the form from which that cluster was begun, which needn't be its own lowest. Except under its clusters, a species is described below as it is with no outer waters.", "outer_waters": "The learned potential searched about 250 arrangements of the outer waters on that form, and B3LYP-D4 relaxed the whole of the likeliest cluster in which the solute keeps its protons and ligands. Its vibrations are from one-sided differences of DFT's forces, less the potential's estimate of their anharmonic error. A solute X has the chemical potential of X(H₂O)₁₂, less that of (H₂O)₁₂ at a twelfth of the liquid's concentration. One minimum so stands for the liquid's many arrangements. Bound waters may come off as it relaxes, which leaves more than 12 outer ones, and those further ones are subtracted at water's own chemical potential. The solute's conformation isn't searched again among the waters, so it may keep an inner hydrogen bond that they would really open. A free ligand, or an ion with only water's ligands, usually has the mean of two or three independent searches. Any CCSD(T) value with outer waters is ωB97M-V's, plus what CCSD(T) changes in the reaction without them, in which each proton is for this counted as H₃O⁺ less H₂O. There is none if a species has another form among the waters.", "free_energies": "All methods share the terms for nuclear motion: a rigid rotor with B3LYP-D4's unscaled harmonic vibrations, from differences of its forces, with Grimme's free-rotor entropy for modes under about 100 cm⁻¹. Small imaginary wavenumbers, which waters' nearly free turns often give, count as real. The terms include the spin's multiplicity and the symmetry number, which for a complex and its clusters is that of its donors on the nearest ideal polyhedron, halved if it's chiral and its ligand isn't. A linear complex has the whole molecule's, if that is larger. Other forms, conformers and orbital degeneracy aren't counted. Solutes are at 1 mol/L, and water is the pure liquid.", "energies": "Final energies are single points by PySCF, in the def2-TZVPD basis with density fitting, in SMD's continuum of water at 25 °C, with SMD18's radii for Br and I and at least 2 Å for each metal. Elements past Kr have def2's scalar-relativistic core potentials, and there is no other relativity, no spin–orbit coupling and no counterpoise correction. The second continuum is C-PCM, with 1.2 times the van der Waals radii (1.32 Å for H, and at least 2.4 Å for metals) and no surface tensions. The values in a vacuum are on the same structures. There most ions with two or more negative charges don't bind their last electrons, which only the basis holds in. CCSD(T) is a composite estimate of its basis limit in a vacuum, with ωB97M-V's solvation energy added: Hartree–Fock in quadruple zeta, MP2's correlation extrapolated from triple and quadruple zeta (both by PySCF), and Psi4's DLPNO-CCSD(T) less its local MP2 in triple zeta, with its normal cut-offs, but for a tight one on pairs and looser ones on triples. The bases are jun-cc-pV(n+d)Z for H, B to F and Al to Cl, cc-pwCVnZ for the d block, and aug-cc-pwCVnZ less its highest diffuse shell for the heavier p block, with core potentials from Cu on. The d block's outer cores and the heavier p block's d shells are correlated, and other cores are frozen. On 14 small reactions of ours, the local approximation was 0.014 eV (0.6% of their mean size) from canonical CCSD(T) on average, and at most 0.04 eV (3%), and bound every complex a little too weakly.", "water": "With outer waters, a water molecule's chemical potential is the step from (H₂O)₁₂ to (H₂O)₁₃, by the means of about 16 searches of each. Without them, it's that of one molecule in the continuum, at 55.34 mol/L.", "electrons": "The electron is at the standard hydrogen electrode, with H₂ gas at 1 bar calculated in the same method.", "properties": "Charges, spins and Wiberg's bond orders are of ωB97M-V's orbitals in SMD, in intrinsic atomic orbitals that are built on the free atoms' Hartree–Fock orbitals. The frontier levels are that calculation's too, where the lowest empty one is often a diffuse state, and the dipole is about the centre of mass.", "tests": "Of 464 species that were searched again with twice the starts, 13 came out over 14 kJ/mol lower with outer waters, which is 2.5 powers of ten in a constant, and 13 as much higher. The largest fall was 25 kJ/mol. Of 925 searches of outer waters on ions that had several, 1 ended over 25 kJ/mol above their middle one, or the lower of two. Such a stray is left out, but wouldn't be noticed in a complex with a ligand, which nearly always has only one. In 189 reactions with no outer waters, ωB97M-V/def2-QZVPPD was 2.9 kJ/mol from the main method on average (4.2% of their free energies' mean size). In 189 reactions with no outer waters, ωB97M-V by Psi4 was 0.9 kJ/mol from the main method on average (1.3% of their free energies' mean size).", "runs": "The runs below include those on rival forms, whose warnings needn't apply to the forms that are used."}, "results": [{"model": "with 12 outer waters", "equation": "[As(C₆H₄O₂)(OH)₄]⁻ + 2 H⁺ + 2 e⁻ ⇌ [AsO(C₆H₄O₂)]⁻ + 3 H₂O", "known_error": "Against 76 potentials that were measured, or follow from measured constants, ωB97M-V's values with 12 outer waters were 0.20 V off on average (34% of their mean size), with a mean error of +0.12. The other methods' average misses were: PBE0-D3(BJ) 0.19, r²SCAN-D4 0.31, CCSD(T) 0.08 (on 12). Between like-charged cases that differ only in the ion or the ligand, the 104 changes were off by 35% of their measured mean size, and 96% of the 83 of 0.2 V or more had the right sign. Within one oxidation state, the 46 changes were off by 14% of their measured mean size, and 100% of the 35 of 0.2 V or more had the right sign. The check of ωB97M-V, whose marks were 0.3 V, 50% and 85%, was passed. For the 6 with this case's charges, the mean error was +0.17, with a standard deviation of 0.39. For the 4 with this ion, the mean error was −0.14. Too few have this ligand to give an error for those.", "scatter": "Independent searches of one solute's outer waters scatter by about 6 kJ/mol, which here is a standard deviation of about 0.04 in the value.", "standard potential against the hydrogen electrode, in V": {"ωB97M-V": 0.42, "PBE0-D3(BJ)": 0.49, "r²SCAN-D4": 0.32, "CCSD(T)": 0.67}, "agreement": "The 4 methods agree in sign, and span 0.35, or 83% of ωB97M-V's value. They share the structures and the model of the water, whose errors aren't in that spread."}, {"model": "with no outer waters", "equation": "[As(C₆H₄O₂)(OH)₄]⁻ + 2 H⁺ + 2 e⁻ ⇌ [AsO(C₆H₄O₂)]⁻ + 3 H₂O", "known_error": "Against 76 potentials that were measured, or follow from measured constants, ωB97M-V's values with no outer waters were 0.47 V off on average (83% of their mean size), with a mean error of +0.43. The other methods' average misses were: PBE0-D3(BJ) 0.36, r²SCAN-D4 0.27, LC-ωPBE-D3(BJ) 0.44, CCSD(T) 0.29 (on 12). Between like-charged cases that differ only in the ion or the ligand, the 104 changes were off by 29% of their measured mean size, and 99% of the 83 of 0.2 V or more had the right sign. Within one oxidation state, the 46 changes were off by 18% of their measured mean size, and 100% of the 35 of 0.2 V or more had the right sign. The check of ωB97M-V, whose marks were 0.3 V, 50% and 85%, was missed. For the 6 with this case's charges, the mean error was +0.29, with a standard deviation of 0.45. For the 4 with this ion, the mean error was −0.11. Too few have this ligand to give an error for those.", "standard potential against the hydrogen electrode, in V": {"ωB97M-V": 0.48, "PBE0-D3(BJ)": 0.48, "r²SCAN-D4": 0.34, "LC-ωPBE-D3(BJ)": 0.41, "CCSD(T)": 0.72}, "agreement": "The 5 methods agree in sign, and span 0.38, or 79% of ωB97M-V's value. They share the structures and the model of the water, whose errors aren't in that spread.", "in_another_continuum": {"ωB97M-V in C-PCM": 0.4}}], "change_per_unit_of_pH_V": -0.059, "free_energy's_parts_kJ_per_mol, with H₂ as the reductant": {"ωB97M-V energy in a vacuum": 39.2, "ωB97M-V SMD solvation": -82.9, "B3LYP-D4 nuclear motion, with spin and symmetry": -48.1, "total with no outer waters": -91.9, "ωB97M-V change to the model with outer waters": 10.3, "total with 12 outer waters": -81.6}, "second_search": {"about": "The species were searched again, with twice the starts and other random numbers, and their outer waters once more. The record's other values are the first search's.", "equation": "[As(C₆H₄O₂)(OH)₄]⁻ + 2 H⁺ + 2 e⁻ ⇌ [AsO(C₆H₄O₂)]⁻ + 3 H₂O", "ωB97M-V's standard potential against the hydrogen electrode, in V": {"with 12 outer waters": 0.37, "with no outer waters": 0.48}, "ωB97M-V_free_energy_above_the_first_search's_form_with_no_outer_waters_kJ_per_mol": {"[As(C₆H₄O₂)(OH)₄]⁻": 0.2, "[AsO(C₆H₄O₂)]⁻": 0.1}}, "species": [{"species": "[As(C₆H₄O₂)(OH)₄]⁻", "spin": "singlet", "coordination_number": 6, "shape": "octahedral", "opposite_each_other": ["OH and OH", "OH and phenolic O of C₆H₄O₂", "OH and phenolic O of C₆H₄O₂"], "bonds_to_the_centre": [{"donor": "phenolic O of C₆H₄O₂", "B3LYP-D4_lengths_Å": [1.901, 1.917], "ωB97M-V_bond_orders": [0.53, 0.52]}, {"donor": "OH", "B3LYP-D4_lengths_Å": [1.817, 1.828, 1.84, 1.844], "ωB97M-V_bond_orders": [0.65, 0.64, 0.62, 0.62]}], "ωB97M-V_charges_e": {"As": 2.07, "C₆H₄O₂": -1.12, "OH, on average": -0.49}, "most_positive_proton": {"on": "O", "ωB97M-V_charge_e": 0.402, "B3LYP-D4_bond_length_Å": 0.97}, "ωB97M-V_levels_eV": {"highest filled": -7.838, "lowest empty": 0.714}, "ωB97M-V_dipole_D": 4.02, "ωB97M-V_SMD_solvation_energy_kJ_per_mol": -266.5, "CCSD_T1_diagnostic": 0.0137, "B3LYP-D4_zero_point_energy_kJ_per_mol": 376.1, "symmetry_number": 2, "searched": {"relaxations by the learned potential": 176, "constitutions ranked by DFT": 16, "forms that DFT began to relax": 9}, "other_forms": [{"form": "[AsO₂(C₆H₅O₂)(OH)]⁻", "spin": "singlet", "shape": "tetrahedral", "donors": {"phenolic O of C₆H₅O₂": 1, "O": 2, "OH": 1}, "the_ligands'_movable_protons_are_on": {"phenolic O": 1}, "free_energy_above_it_with_no_outer_waters_kJ_per_mol": {"ωB97M-V": 13.8, "PBE0-D3(BJ)": 8.3, "r²SCAN-D4": 22.5, "LC-ωPBE-D3(BJ)": 10.9}}, {"form": "[AsO₂(C₆H₄O₂)]⁻", "spin": "singlet", "shape": "tetrahedral", "donors": {"phenolic O of C₆H₄O₂": 2, "O": 2}, "free_energy_above_it_with_no_outer_waters_kJ_per_mol": {"ωB97M-V": 13.2, "PBE0-D3(BJ)": 8.9, "r²SCAN-D4": 22.4, "LC-ωPBE-D3(BJ)": 9.5}}], "B3LYP-D4_harmonic_wavenumbers_cm⁻¹": "50 124 178 179 221 253 259 263 269 281 305 307 325 339 345 353 370 468 521 549 580 581 584 591 613 640 650 756 759 820 872 878 949 980 992 992 1008 1034 1038 1109 1146 1228 1281 1291 1380 1485 1514 1636 1643 3175 3184 3193 3198 3777 3781 3787 3788", "B3LYP-D4_atoms_Å": "As 0.000 0.000 0.000; O 1.171 -1.079 1.040; C 2.103 -1.695 0.281; C 3.059 -2.577 0.783; C 3.985 -3.158 -0.099; C 3.949 -2.858 -1.464; C 2.986 -1.971 -1.972; C 2.067 -1.392 -1.099; O 1.103 -0.523 -1.478; H 3.076 -2.802 1.852; H 4.737 -3.849 0.291; H 4.672 -3.313 -2.145; H 2.946 -1.727 -3.036; O -0.853 0.508 1.522; O -1.050 -1.503 -0.190; O 1.043 1.495 0.249; O -1.106 0.859 -1.175; H -0.828 1.787 -1.228; H -1.562 -0.132 1.686; H -1.736 -1.312 -0.849; H 1.711 1.512 -0.455", "its_clusters_with_outer_waters": [{"hydrogen_bonds_given_to_the_outer_waters": 4, "hydrogen_bonds_taken_from_them": 7, "ωB97M-V_charge_on_them_e": -0.22, "B3LYP-D4_bonds_to_the_centre_Å": {"phenolic O of C₆H₄O₂": [1.916, 1.916], "OH": [1.813, 1.827, 1.83, 1.835]}, "ωB97M-V_chemical_potential_less_that_with_no_outer_waters_kJ_per_mol": 3.6}], "the_first_cluster's_B3LYP-D4_atoms_Å": "As 0.000 0.000 0.000; O 1.402 -0.924 0.922; C 2.499 -1.074 0.146; C 3.673 -1.696 0.569; C 4.753 -1.798 -0.321; C 4.655 -1.284 -1.617; C 3.475 -0.656 -2.046; C 2.403 -0.552 -1.162; O 1.223 0.035 -1.474; H 3.734 -2.095 1.584; H 5.675 -2.286 0.007; H 5.499 -1.368 -2.306; H 3.383 -0.250 -3.055; O -1.000 -0.080 1.510; O -0.629 -1.623 -0.566; O 0.696 1.568 0.629; O -1.252 0.843 -1.043; H -1.349 1.802 -0.812; H -1.677 -0.783 1.429; H -0.597 -1.704 -1.551; H 0.853 2.231 -0.086; O -4.378 4.021 -1.003; H -4.684 3.315 -0.384; H -4.668 3.727 -1.880; O 1.859 -0.255 3.607; H 1.567 0.682 3.594; H 1.704 -0.547 2.683; O 0.884 3.619 -1.236; H -0.071 3.725 -1.032; H 0.911 3.127 -2.088; O -1.732 3.471 -0.357; H -2.624 3.720 -0.692; H -1.889 3.179 0.575; O -1.424 0.633 -3.730; H -2.323 0.848 -4.018; H -1.421 0.740 -2.744; O -2.924 -2.161 0.797; H -3.461 -1.497 0.316; H -2.116 -2.206 0.234; O -0.612 -1.967 -3.308; H -0.963 -1.093 -3.603; H -1.290 -2.610 -3.561; O -2.351 2.300 2.066; H -1.879 1.452 1.893; H -3.271 2.143 1.764; O -4.843 1.975 0.783; H -4.573 1.205 0.218; H -5.694 1.734 1.178; O -3.834 -0.003 -0.759; H -4.205 -0.135 -1.643; H -2.891 0.274 -0.900; O 0.921 2.382 3.197; H 0.821 2.137 2.242; H 1.640 3.031 3.214; O 1.087 1.933 -3.456; H 1.225 1.228 -2.783; H 0.203 1.708 -3.808"}, {"species": "[AsO(C₆H₄O₂)]⁻", "spin": "singlet", "coordination_number": 3, "shape": "trigonal pyramidal", "bonds_to_the_centre": [{"donor": "phenolic O of C₆H₄O₂", "B3LYP-D4_lengths_Å": [1.934, 1.934], "ωB97M-V_bond_orders": [0.6, 0.6]}, {"donor": "O", "B3LYP-D4_lengths_Å": [1.681], "ωB97M-V_bond_orders": [1.23]}], "ωB97M-V_charges_e": {"As": 1.27, "C₆H₄O₂": -1.15, "O": -1.12}, "ωB97M-V_levels_eV": {"highest filled": -7.795, "lowest empty": 1.321}, "ωB97M-V_dipole_D": 6.62, "ωB97M-V_SMD_solvation_energy_kJ_per_mol": -257.1, "CCSD_T1_diagnostic": 0.0173, "B3LYP-D4_zero_point_energy_kJ_per_mol": 234.4, "symmetry_number": 1, "searched": {"relaxations by the learned potential": 176, "constitutions ranked by DFT": 15, "forms that DFT began to relax": 9}, "other_forms": [{"form": "[AsO(C₆H₅O₂)(OH)]⁻", "spin": "singlet", "shape": "trigonal pyramidal", "donors": {"phenolic O of C₆H₅O₂": 1, "O": 1, "OH": 1}, "the_ligands'_movable_protons_are_on": {"phenolic O": 1}, "free_energy_above_it_with_no_outer_waters_kJ_per_mol": {"ωB97M-V": 14.2, "PBE0-D3(BJ)": 12.7, "r²SCAN-D4": 13.5, "LC-ωPBE-D3(BJ)": 14.2}}, {"form": "[As(C₆H₄O₂)(OH)₂]⁻", "spin": "singlet", "shape": "seesaw", "donors": {"phenolic O of C₆H₄O₂": 2, "OH": 2}, "free_energy_above_it_with_no_outer_waters_kJ_per_mol": {"ωB97M-V": 16.2, "PBE0-D3(BJ)": 14.3, "r²SCAN-D4": 11.0, "LC-ωPBE-D3(BJ)": 20.3}}], "B3LYP-D4_harmonic_wavenumbers_cm⁻¹": "67 155 241 245 269 308 350 460 533 539 574 618 619 752 756 801 828 865 868 946 989 1038 1107 1145 1203 1268 1281 1374 1478 1507 1632 1633 3174 3184 3192 3198", "B3LYP-D4_atoms_Å": "As 0.000 0.000 0.000; O 0.327 1.153 -1.518; C -0.096 0.584 -2.676; C -0.129 1.246 -3.903; C -0.574 0.558 -5.044; C -0.986 -0.775 -4.950; C -0.959 -1.443 -3.715; C -0.511 -0.764 -2.581; O -0.432 -1.320 -1.345; H 0.194 2.288 -3.962; H -0.597 1.073 -6.007; H -1.332 -1.306 -5.841; H -1.278 -2.484 -3.628; O -1.537 0.504 0.458", "forms_compared_with_outer_waters": {"about": "Each is from its own search, and as DFT left it. Their free energies are by ωB97M-V and the learned potential's vibrations, and are unsure by about 10 kJ/mol. ", "forms": [{"form": "[AsO(C₆H₄O₂)]⁻", "spin": "singlet", "shape": "trigonal pyramidal", "donors": {"phenolic O of C₆H₄O₂": 2, "O": 1}, "free_energy_kJ_per_mol": 0}, {"form": "[AsO(C₆H₅O₂)(OH)]⁻", "spin": "singlet", "shape": "trigonal pyramidal", "donors": {"phenolic O of C₆H₅O₂": 1, "O": 1, "OH": 1}, "the_ligands'_movable_protons_are_on": {"phenolic O": 1}, "free_energy_kJ_per_mol": 19}]}, "its_clusters_with_outer_waters": [{"hydrogen_bonds_given_to_the_outer_waters": 0, "hydrogen_bonds_taken_from_them": 5, "ωB97M-V_charge_on_them_e": -0.39, "B3LYP-D4_bonds_to_the_centre_Å": {"phenolic O of C₆H₄O₂": [1.913, 1.913], "O": [1.705]}, "ωB97M-V_chemical_potential_less_that_with_no_outer_waters_kJ_per_mol": -13.2}], "the_first_cluster's_B3LYP-D4_atoms_Å": "As 0.000 0.000 0.000; O 0.308 0.525 -1.813; C -0.766 0.224 -2.597; C -0.955 0.718 -3.886; C -2.112 0.347 -4.590; C -3.059 -0.500 -4.006; C -2.871 -0.992 -2.704; C -1.723 -0.626 -2.006; O -1.435 -1.029 -0.737; H -0.208 1.381 -4.327; H -2.269 0.727 -5.602; H -3.956 -0.783 -4.561; H -3.606 -1.648 -2.233; O -0.892 1.358 0.516; O -4.177 4.636 1.525; H -3.376 4.909 1.017; H -4.480 3.828 1.055; O -1.804 5.104 0.123; H -1.975 4.384 -0.524; H -1.241 4.659 0.798; O 3.150 2.716 0.385; H 2.834 3.064 1.257; H 4.006 3.146 0.238; O -2.351 2.740 -1.242; H -2.158 2.428 -2.139; H -1.776 2.186 -0.637; O -6.098 0.215 -1.146; H -6.780 0.683 -1.649; H -5.598 0.930 -0.681; O -2.807 3.402 3.525; H -3.032 3.699 4.419; H -3.375 3.926 2.899; O 2.141 3.664 2.752; H 2.294 3.043 3.481; H 1.166 3.611 2.566; O -4.644 2.169 0.169; H -3.915 2.375 -0.464; H -4.171 1.688 0.892; O -3.056 1.004 2.110; H -2.233 1.097 1.562; H -3.007 1.737 2.761; O 1.327 3.169 -1.688; H 0.927 2.282 -1.790; H 1.972 3.051 -0.955; O -3.555 -1.571 1.040; H -2.837 -1.440 0.385; H -3.525 -0.749 1.566; O -0.448 3.528 2.021; H -1.179 3.497 2.677; H -0.545 2.692 1.489"}], "run_times": ["a search by a learned potential (OrbMol-v2, with a cheap continuum), with single points and forces by B3LYP-D4 in C-PCM water in PySCF, 2 runs (20 to 24 atoms): 462 to 561 s each on 8 vCPUs (AMD EPYC).", "relaxation of the likeliest forms by B3LYP-D4 in C-PCM water, in PySCF, 4 runs (20 to 24 atoms): 454 to 651 s each on 8 vCPUs (AMD EPYC, Intel Xeon).", "a search by a learned potential (OrbMol-v2, with a cheap continuum), with single points by B3LYP-D4 in C-PCM water in PySCF (3 atoms): 18 s on 8 vCPUs (AMD EPYC).", "relaxation of the likeliest forms by B3LYP-D4 in C-PCM water, in PySCF (3 atoms): 17 s on 4 vCPUs (AMD EPYC).", "vibrations by B3LYP-D4 in C-PCM water, in PySCF, 2 runs (2 to 3 atoms): 5 to 7 s each on 4 vCPUs (AMD EPYC).", "def2-TZVPD single points in PySCF, in four functionals in SMD water, and in ωB97M-V also in C-PCM and a vacuum, 17 runs (2 to 21 atoms): 5 to 717 s each on 4 vCPUs (AMD EPYC, Intel Xeon).", "def2-TZVPD single points in PySCF, in four functionals in SMD water, and in ωB97M-V also in C-PCM and a vacuum (24 atoms): 526 s on 8 vCPUs (AMD EPYC).", "vibrations by B3LYP-D4 in C-PCM water, in PySCF, 12 runs (14 to 21 atoms): 152 to 764 s each on 16 vCPUs (AMD EPYC, Intel Xeon).", "a search of outer waters by a learned potential (OrbMol-v2, with a cheap continuum), 6 runs (50 to 57 atoms): 668 to 1,524 s each on 32 vCPUs (AMD EPYC, Intel Xeon).", "relaxation with outer waters by B3LYP-D4 in C-PCM water, in PySCF, 6 runs (50 to 57 atoms): 620 to 1,086 s each on 16 vCPUs (AMD EPYC, Intel Xeon).", "vibrations with outer waters by B3LYP-D4 in C-PCM water, in PySCF, 10 runs (50 to 57 atoms): 1,420 to 3,429 s each on 32 vCPUs (AMD EPYC, Intel Xeon).", "def2-TZVPD single points in PySCF, in three functionals in SMD water, 4 runs (53 to 57 atoms): 755 to 838 s each on 32 vCPUs (AMD EPYC).", "a search for forms with more bound waters by a learned potential (OrbMol-v2, with a cheap continuum), with single points by B3LYP-D4 in C-PCM water in PySCF, 2 runs (20 atoms): 62 to 67 s each on 8 vCPUs (AMD EPYC).", "def2-TZVPD single points in PySCF, in three functionals in SMD water, 2 runs (50 atoms): 1,296 to 1,341 s each on 16 vCPUs (AMD EPYC, Intel Xeon).", "a search by a learned potential (OrbMol-v2, with a cheap continuum), with single points and forces by B3LYP-D4 in C-PCM water in PySCF, 2 runs (20 to 24 atoms): 441 to 557 s each on 16 vCPUs (AMD EPYC).", "relaxation by B3LYP-D4 in C-PCM water, in PySCF (2 atoms): 17 s on 4 vCPUs (AMD EPYC)."]}